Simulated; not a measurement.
{"material": "Ni₃Al with Ag on 6 of 15 Ni sites", "family": "alloyed compounds of solder joints and wire bonds", "design": {"compound": "Ni3Al", "pad_additive": "Ag", "pad_percent": 40, "solder_additive": "none", "solder_percent": 50}, "formula": "Ni9Ag6Al5", "started_from": "a structure of the plain compound from a list of calculated crystals, which a learned potential may have relaxed", "space_group_of_that_start": "Pm-3m", "method": "r²SCAN, at 0 K, with the cell and atoms relaxed and without spin–orbit coupling", "check_against_measurements": {"summary": "For plain compounds the change of volume passed its check against diffraction, where differences between two missed by 1.6 percentage points (root mean square, 106 crystals), or 2.1 for those of Fe and Co (19). So did an additive's effect on it in alloys without Fe or Co, missing by 0.8 in 10 series. The heat was compared with calorimetry on 52 crystals, and on 11 additions, whose effects it missed by 3.7 kJ for each mole of atoms, against a bar of 2.5, and the energy above rivals is unchecked.", "properties": {"change of volume": {"bar": "missed, with an error in an additive's effect of 1.01 percentage points in alloys with Fe or Co, the only ones that missed, against a bar of 1 and 1.7 for predicting no change", "least_change_taken_as_resolved": "2.2 percentage points"}, "heat of reaction": {"bar": "missed, with an error in a change of 11 kJ for each mole of atoms, against a bar of 8 and 27 for predicting no change", "least_change_taken_as_resolved": "11.1 kJ/mol of atoms"}}}, "warnings": "The compound is in the lowest of the ordered structures that were tried, which isn't always the one that is known, and it may form only when hot or under pressure. Most measured compounds of Cu, Ni, Fe and Co give out more heat than is calculated, so a positive heat needn't mean that one doesn't form. The rivals are the elements and a list of binary compounds, calculated in the same way, with no solid solutions or ternary compounds. Phonons aren't tested.", "volume_change_on_forming_from_the_solid_elements_percent": -5.31, "heat_of_formation_kJ_per_mole_of_atoms": -17.07, "energy_above_its_rivals_kJ_per_mole_of_atoms": 19.4, "rivals_lowest_mixture_by_shares_of_the_atoms": {"Ag": 0.3, "Ni3Al": 0.1, "Ni5Al3": 0.6}, "largest_move_of_an_atom_on_relaxing_angstrom": 0.47, "largest_strain_of_the_cells_shape_percent": 1.6, "passes_the_test_of_stability": false, "test_of_stability": "On relaxing, no atom moves by over 0.6 Å and the cell's shape strains by at most 12%. The crystal also lies at most 5 kJ for each mole of atoms above its rivals, or, if the compound without additives already lies above its own rivals, at most 5 kJ more than that.", "volume_cubic_angstrom_per_atom": 13.16, "density_g_per_cm3": 8.267, "structure_before_relaxing": {"cell_angstrom": [[7.9612, -2.6537, 0.0], [7.9612, 2.6537, 0.0], [-1.7692, 0.0, 6.2549]], "symbols": ["Al", "Ag", "Ag", "Ag", "Al", "Ni", "Ni", "Ni", "Al", "Ag", "Ni", "Ni", "Al", "Ni", "Ag", "Ag", "Al", "Ni", "Ni", "Ni"], "fractional_positions": [[0.0, 0.0, 0.0], [0.9, 0.4, 0.1], [0.8, 0.3, 0.7], [0.5, 0.5, 0.0], [0.2, 0.2, 0.8], [0.1, 0.6, 0.9], [0.0, 0.5, 0.5], [0.7, 0.7, 0.8], [0.4, 0.4, 0.6], [0.3, 0.8, 0.7], [0.2, 0.7, 0.3], [0.9, 0.9, 0.6], [0.6, 0.6, 0.4], [0.5, 0.0, 0.5], [0.4, 0.9, 0.1], [0.1, 0.1, 0.4], [0.8, 0.8, 0.2], [0.7, 0.2, 0.3], [0.6, 0.1, 0.9], [0.3, 0.3, 0.2]]}, "structure_after_relaxing": {"cell_angstrom": [[7.929, -2.6664, 0.1011], [7.929, 2.6664, 0.1011], [-1.6816, -0.0, 6.2031]], "symbols": ["Al", "Ag", "Ag", "Ag", "Al", "Ni", "Ni", "Ni", "Al", "Ag", "Ni", "Ni", "Al", "Ni", "Ag", "Ag", "Al", "Ni", "Ni", "Ni"], "fractional_positions": [[-0.02829, -0.02829, 0.01149], [0.91173, 0.41386, 0.08867], [0.79473, 0.29334, 0.70366], [0.49471, 0.49471, 0.02943], [0.21636, 0.21636, 0.77356], [0.09342, 0.59499, 0.89689], [-0.00304, 0.51228, 0.49279], [0.70876, 0.70876, 0.77701], [0.38407, 0.38407, 0.59204], [0.29334, 0.79473, 0.70366], [0.19425, 0.69229, 0.31623], [0.89211, 0.89211, 0.60839], [0.61265, 0.61265, 0.41996], [0.51228, -0.00304, 0.49279], [0.41386, 0.91173, 0.08867], [0.09741, 0.09741, 0.38378], [0.81459, 0.81459, 0.20805], [0.69229, 0.19425, 0.31623], [0.59499, 0.09342, 0.89689], [0.30978, 0.30978, 0.19982]]}, "additives_sites": "One ordered arrangement, the lowest that the learned potential PET-MAD found on relaxing candidates. It also gave the starting volume.", "unused_percentage": "Where the design's additive is \"none\", nothing is added, and the percentage beside it has no effect.", "run_times": ["search of arrangements with the learned potential PET-MAD (20 atoms): 84 s on 16 vCPUs (AMD EPYC).", "r²SCAN relaxation of the cell, 2 runs (20 atoms): 647 to 916 s each on 16 vCPUs (AMD EPYC).", "r²SCAN bands in the DFT code (20 atoms): 165 s on 16 vCPUs (Intel Xeon)."]}